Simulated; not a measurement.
{"formula": "WNi14Ga", "space_group": "P4/mmm", "property": "Bader charges", "method": {"name": "r²SCAN, with Bader's analysis of the density", "program": "our DFT code", "known_error": "In our tests on over 100 crystals, our DFT code's and VASP's mean charges of an element differed by 0.01 e in the median, and by about 0.3 e at most, in perchlorates, where our DFT code's match a calculation with all the electrons."}, "notes": ["Sites are numbered by element in the order of the structure's list, and are given only where an element's atoms differ by 0.05 e or more.", "A Bader charge is not an oxidation state: in a salt it's usually smaller, and in an alloy it also counts how the atoms share the space.", "Our own script averages the atoms' charges, and gives any maximum of the density on a bond between two like atoms of a non-metal or metalloid to those atoms.", "Electrons between the atoms, as in an electride, count as an atom's unless the density has a maximum there.", "The values leave out spin–orbit coupling.", "The remaining notes are on the crystal's structure and ground state.", "r²SCAN can give a metal moments that are too large, or that the real one lacks, and can choose the wrong order."], "caution": "The crystal's structure or ground state is in some doubt; see the notes after the results.", "structure": {"cell": {"a": 4.997, "c": 7.008}, "sites": [["W", "1a", 0, 0, 0], ["Ni", "1b", 0, 0, 0.5], ["Ni", "1d", 0.5, 0.5, 0.5], ["Ni", "2e", 0, 0.5, 0.5], ["Ni", "2f", 0, 0.5, 0], ["Ni", "8r", 0.2502, 0.2502, 0.2546], ["Ga", "1c", 0.5, 0.5, 0]], "relaxed_in": "r²SCAN", "starting_structure": "a calculated one from the Alexandria database"}, "values": {"mean_charges_e": {"W": 0.79, "Ni": -0.09, "Ga": 0.51}, "charges_of_unlike_sites_e": {"Ni1": 0.09, "Ni2": -0.04, "Ni3": -0.01, "Ni4": -0.21, "Ni5": -0.11}, "mean_basin_volumes_Å3": {"W": 13.2, "Ni": 10.8, "Ga": 10.8}}, "ground_state": {"method": "r²SCAN", "program": "our DFT code", "energy_above_hull_meV_per_atom": 40, "magnetic_order": "ferromagnetic", "kind_of_order_is_decided_in_this_method": false}, "notes_on_the_results": {"notes": ["The remaining notes are on the crystal's structure and ground state.", "The magnetic order is undecided, since the lowest states are too close to rank with confidence."]}, "run_times": {"this_property": ["Our DFT code, r²SCAN single point with Bader charges (16 atoms, 1,176 k-points, spin-polarised): 2.1 min on 16 vCPUs (Intel Xeon)."]}}